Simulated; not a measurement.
{"formula": "CsSCN", "space_group": "Pnma", "property": "the elastic constants, and the bulk, shear and Young's moduli", "method": {"name": "small strains, starting from the crystal as relaxed in r²SCAN", "program": "VASP 6.6.1", "run_in": "r²SCAN", "as_run": ["VASP strained the relaxed crystal, in r²SCAN."], "in_general": "The cell is strained slightly along each independent direction, its atoms are relaxed, and the elastic constants are read from the stresses, in the ground state's own method and magnetic order. The moduli are Hill's means for a dense polycrystal at 0 K. They say how a perfect crystal gives at first, and nothing of when it yields or breaks. Our DFT code, VASP or ABINIT gives the forces and stresses, and our own scripts fit the constants to them. Outside our DFT code they also relax the atoms, and they correct VASP's stress for its cutoff."}, "notes": ["VASP strained the relaxed crystal, in r²SCAN."], "values": {"bulk_modulus_in_GPa": 13, "shear_modulus_in_GPa": 5, "Young's_modulus_in_GPa": 13}, "structure": {"cell": {"a": 8.044, "b": 6.309, "c": 8.417}, "sites": [["Cs", "4c", 0.1771, 0.25, 0.1078], ["C", "4c", 0.1739, 0.25, 0.5599], ["N", "4c", 0.287, 0.25, 0.4705], ["S", "4c", 0.0214, 0.25, 0.687]], "relaxed_in": "r²SCAN", "starting_structure": "a calculated one from the Materials Project"}, "notes_on_the_results": {"notes": ["Elastic constants in GPa (atoms relaxed under strains of about 1%, x along a and y in the plane of a and b): C₁₁ = 19.0, C₁₂ = 6.9, C₁₃ = 14.4, C₂₂ = 22.4, C₂₃ = 5.3, C₃₃ = 27.6, C₄₄ = 2.6, C₅₅ = 8.6, C₆₆ = 3.3.", "A polycrystal, by Hill's mean: bulk modulus 13.3 GPa, shear modulus 5.0 GPa, Young's modulus 13.4 GPa, Poisson's ratio 0.33."]}, "run_times": {"this_calculation": ["The learned potential PET-OMat, finite-difference Hessian to precondition DFT's relaxation, 7 runs (16 atoms): 8 to 12 s each on 4 vCPUs (Intel Xeon), summing to 64 s.", "VASP, r²SCAN relaxation in a fixed cell for the elastic constants, 7 runs (16 atoms, 48 k-points): from 4.0 min (3 steps) to 21 min (7 steps) on 16 vCPUs, summing to 64 min.", "Together these used 17 vCPU-hours."]}}